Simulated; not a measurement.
{"formula": "YPd4Ga8", "space_group": "I4/mmm", "property": "plasma frequency and Fermi velocity", "method": {"name": "r²SCAN", "program": "The DFT code and BoltzTraP2 26.3.1", "known_error": "In our tests on 28 metals, its plasma frequencies missed the measured ones by 13% in the median and were mostly too high, most of all in the magnets Fe and FeSn, at 1.7 and 2.6 times the measured."}, "notes": ["BoltzTraP2 interpolated the bands from 714 irreducible k-points. The sums over the Fermi surface are at 300 K, without spin–orbit coupling. The plasma frequency is Drude's, unscreened. All electrons are taken to have one mean free path λ, which isn't calculated. Correlations that make electrons heavier are left out."], "structure": {"cell": {"a": 8.736, "c": 5.533}, "sites": [["Y", "2a", 0, 0, 0], ["Pd", "8f", 0.25, 0.25, 0.25], ["Ga", "8i", 0.3493, 0, 0], ["Ga", "8j", 0.2812, 0.5, 0]], "relaxed_in": "r²SCAN", "starting_structure": "a calculated one from the Alexandria database"}, "values": {"plasma_frequency_eV": 4.65, "rms_fermi_velocity_1e5_m_per_s": 7.14, "resistivity_times_mean_free_path_1e-16_ohm_m2": 17.3, "lowest_plasma_frequency_eV": 4.14, "highest_plasma_frequency_eV": 4.89, "resistivity_times_mean_free_path_along_best_axis_1e-16_ohm_m2": 16.0, "resistivity_times_mean_free_path_along_worst_axis_1e-16_ohm_m2": 20.5}, "ground_state": {"method": "r²SCAN", "program": "dft", "energy_above_hull_meV_per_atom": 55, "magnetic_order": "none"}, "notes_on_the_results": {"notes": ["The plasma frequency is 4.89 eV in the ab plane and 4.14 along c, with a root mean square of 4.65. On their own k-mesh, these sums have 0.26 states per eV and atom at the Fermi level.", "The resistivity times λ is 16.0 × 10⁻¹⁶ Ω m² in the ab plane and 20.5 along c, with a harmonic mean of 17.3."]}, "run_times": {"this_property": ["r²SCAN single point with band energies (13 atoms, 256 k-points, bands at 46 k-points): 24 s on 4 vCPUs (AMD EPYC).", "r²SCAN single point with band energies, 6 runs (13 atoms, 256 k-points): from 11 s (bands at 120 k-points) to 30 s (bands at 714 k-points) on 16 vCPUs, summing to 2.3 min.", "BoltzTraP2, band interpolation and Boltzmann transport, 4 runs (13 atoms, 6 bands): from 6 s (46 irreducible k-points) to 11 s (714 irreducible k-points) on 4 vCPUs (AMD EPYC), summing to 31 s.", "Together these used 40 vCPU-minutes."]}}